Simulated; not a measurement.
{"formula": "Sr6GeO8", "space_group": "Fm-3m", "property": "Seebeck coefficient against doping and temperature", "of": {"carriers": "electrons"}, "method": {"name": "Boltzmann equation at a constant relaxation time, on r²SCAN's bands with spin–orbit coupling", "program": "The DFT code and BoltzTraP2 26.3.1", "known_error": "In our only tests with gaps over 1 eV in r²SCAN, on three oxides and TiCoSb, whose gaps reach 2.2 eV, it fell short of all 14 measured coefficients, typically by a third."}, "notes": ["BoltzTraP2 interpolated the bands from 66 k-points that symmetry leaves distinct, and misses further points near the edges by about 2 meV.", "Each mass is that of one parabolic band with as many electrons and the same conductivity or Seebeck coefficient.", "While one sign of carrier conducts, the coefficient depends on how the relaxation time changes with energy, and not on its length. The second set of values has scattering in proportion to the density of states, which in doped crystals missed measurements by more, nearly always falling short, and sometimes had the wrong sign.", "The highest power factor is sought among the dopings of 10¹⁷ to 10²¹ per cm³ that give the coefficient the carriers' own sign, and leave the Fermi level within 0.5 eV of the gap.", "Doping only moves the Fermi level in the static crystal's bands, which is crude at 10²¹ per cm³. Phonon drag and polarons are left out, and whether the crystal can be so doped or so heated isn't calculated.", "The remaining notes are on the crystal's structure and ground state.", "The gap in r²SCAN is typically 20 to 30% too narrow, by our tests."], "caution": "Some of these results are doubtful; see the notes after them.", "structure": {"cell": {"a": 10.017}, "sites": [["Sr", "24d", 0, 0.25, 0.25], ["Ge", "4a", 0, 0, 0], ["O", "8c", 0.25, 0.25, 0.25], ["O", "24e", 0.1994, 0, 0]], "relaxed_in": "r²SCAN", "starting_structure": "a guess, made by putting other elements into a structure that a learned potential had relaxed, and scaling its cell"}, "values": {"net_doping_per_cm3": [1e+18, 1e+19, 1e+20, 1e+21], "seebeck_coefficient_microvolt_per_K": {"300 K": [-376, -188, -56, null], "600 K": [-466, -272, -106, null], "900 K": [-521, -325, -146, null]}, "seebeck_coefficient_with_scattering_by_density_of_states_microvolt_per_K": {"300 K": [-326, -146, -34, null], "600 K": [-416, -224, -71, null], "900 K": [-469, -274, -103, null]}, "conductivity_over_relaxation_time_1e18_per_ohm_m_s": {"300 K": [0.069, 0.68, 6.4, null], "600 K": [0.067, 0.66, 6.3, null], "900 K": [0.064, 0.64, 6.2, null]}, "fermi_level_above_the_conduction_band_bottom_eV": {"300 K": [-0.05, 0.03, 0.19, null], "600 K": [-0.15, -0.02, 0.17, null], "900 K": [-0.27, -0.09, 0.15, null]}, "conductivity_mass_in_electron_masses": {"300 K": [0.41, 0.41, 0.44, null], "600 K": [0.42, 0.43, 0.45, null], "900 K": [0.44, 0.44, 0.46, null]}, "seebeck_mass_in_electron_masses": {"300 K": [0.4, 0.4, 0.41, null], "600 K": [0.41, 0.41, 0.42, null], "900 K": [0.41, 0.41, 0.42, null]}, "highest_power_factor_over_relaxation_time_1e10_W_per_m_K2_s": {"300 K": 2.6, "600 K": 7.2, "900 K": 13}, "doping_at_that_power_factor_per_cm3": {"300 K": 2e+19, "600 K": 6e+19, "900 K": 1e+20}, "seebeck_coefficient_at_that_power_factor_microvolt_per_K": {"300 K": -134, "600 K": -134, "900 K": -131}, "gap_of_these_bands_eV": 2.08}, "ground_state": {"method": "r²SCAN", "program": "dft", "energy_above_hull_meV_per_atom": 143, "magnetic_order": "none"}, "notes_on_the_results": {"notes": ["The bands have a gap of 2.08 eV, against a gap of 2.08 eV without spin–orbit coupling.", "Within 0.3 eV of their bottom, the conduction bands have minima at Γ (one valley).", "A null Seebeck coefficient at one doping is where the Fermi level would lie over 0.5 eV beyond the gap, which wasn't calculated."]}, "run_times": {"this_property": ["r²SCAN+SOC single point with band energies, 3 runs (15 atoms, 4×4×4 k-mesh): from 10 s (bands at 10 k-points) to 25 s (bands at 80 k-points) on 16 vCPUs (AMD EPYC), summing to 46 s.", "BoltzTraP2, band interpolation and Boltzmann transport (15 atoms, 16 bands, 66 irreducible k-points): 7 s on 4 vCPUs (AMD EPYC).", "BoltzTraP2, band interpolation and search for valleys (15 atoms, 16 bands, 66 irreducible k-points): 3 s on 4 vCPUs (AMD EPYC).", "Together these used 13 vCPU-minutes."]}}